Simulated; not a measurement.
{"formula": "Sr2Al2O5", "space_group": "Ima2", "property": "surface energy and band edges", "of": {"face": "(3 1 0)", "terminations": ["half a plane of O, with Al at 0.35 Å beneath it as cut", "half a plane of O, with Sr at 0.20 Å beneath it as cut"]}, "method": {"name": "r²SCAN on a slab", "program": "dft"}, "notes": ["The cut leaves half of one plane on each side, and a face that ends in a whole plane can have very different values.", "The cut breaks 18.2 Sr–O (2.48 to 2.59 Å) and 8.3 Al–O (1.76 to 2.12 Å) bonds per nm², for the two new faces together.", "The slab's two sides differ, so its energy and stress are their means, and any pair of numbers is in the order of the terminations.", "The slab is bare and stoichiometric. A learned potential (PET-OMat) chose its cut.", "The remaining notes are on the crystal's structure and ground state.", "The gap in r²SCAN is typically 20 to 30% too narrow, by our tests."], "caution": "Some of these results are doubtful; see the notes after them.", "values": {"mean_surface_energy_J_per_m2": null, "ionisation_energy_eV": null, "electron_affinity_eV": null}, "structure": {"cell": {"a": 14.867, "b": 5.547, "c": 5.423}, "sites": [["Sr", "8c", 0.1116, 0.0122, 0], ["Al", "4a", 0, 0, 0.4963], ["Al", "4b", 0.25, 0.572, 0.0237], ["O", "4b", 0.25, 0.6739, 0.33], ["O", "8c", 0.0072, 0.7478, 0.2474], ["O", "8c", 0.1414, 0.0489, 0.4858]], "relaxed_in": "r²SCAN", "starting_structure": "a calculated one from the Alexandria database", "slab": {"atoms": 90, "thickness_A": 18.5, "surface_cell": {"a": 5.42, "b": 11.48, "gamma": 76.3}}}, "ground_state": {"method": "r²SCAN", "program": "dft", "energy_above_hull_meV_per_atom": 52, "magnetic_order": "none"}, "notes_on_the_results": {"notes": ["As cut, the slab has an electric field inside, from a polar cut or from charge that passes between its sides, and it wasn't relaxed. Another termination of this face needn't have one. Such a field tilts a slab's levels, and makes its energy depend on its thickness. So its figures are unreliable, and none is given as a value."], "on_the_method": {"known_error": "None applies, since it gives no value."}}, "run_times": {"this_property": ["The learned potential PET-OMat, first guess at the structure, which DFT may not use (18 atoms): 10 s on 4 vCPUs (AMD EPYC).", "The learned potential PET-OMat, screening and relaxations of candidate slabs, 5 runs (at most 128 atoms): from 1.7 min (1 face) to 7.9 min (12 faces) on 16 vCPUs, summing to 18 min.", "r²SCAN single point, 18 runs: from 20 s (72 atoms, 4 k-points, cell with vacuum) to 5.1 min (36 atoms, 455 k-points) on 16 vCPUs, summing to 37 min.", "r²SCAN single point, 3 runs (18 atoms): from 15 s (4×4×4 k-mesh) to 24 s (60 k-points) on 4 vCPUs (AMD EPYC), summing to 58 s.", "r²SCAN single point, 3 runs: from 21 s (36 atoms, 30 k-points) to 2.7 min (18 atoms, 900 k-points) on 4 vCPUs (Intel Xeon), summing to 3.5 min.", "r²SCAN single point (72 atoms, 6 k-points, cell with vacuum): 29 s on 16 vCPUs (AMD EPYC).", "r²SCAN relaxation in a fixed cell (72 atoms, 4 k-points, cell with vacuum, 6 steps): 86 s on 4 vCPUs (Intel Xeon 6975P-C).", "r²SCAN relaxation in a fixed cell (108 atoms, 4 k-points, cell with vacuum, 8 steps): 2.5 min on 16 vCPUs (Intel Xeon).", "r²SCAN single point with band energies (108 atoms, 6 k-points, bands at 17 k-points, cell with vacuum): 1.9 min on 16 vCPUs (AMD EPYC).", "r²SCAN single point with band energies, 2 runs (18 atoms, 32 k-points, bands at 1 k-point): 8 to 12 s each on 4 vCPUs (AMD EPYC).", "HSE06 single point (18 atoms, 32 k-points): 20 s on 16 vCPUs (Intel Xeon).", "HSE06 single point (72 atoms, 4 k-points, cell with vacuum): 69 s on 16 vCPUs (AMD EPYC).", "Together these used 17 vCPU-hours.", "These runs were for 6 cuts of its faces together."]}}